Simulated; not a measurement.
{"formula": "Ti6PtSe2", "space_group": "P-62m", "property": "orbital make-up of the electronic states", "method": {"name": "r²SCAN, with Löwdin's projections of the states", "program": "our DFT code", "known_error": "In our tests on 61 crystals, our DFT code and VASP agreed within 0.05 eV on a centre and 1 point on a share nine times in ten, but another choice of orbitals often changes a share by 10 to 60% of itself, and typically moves a centre by 0.1 eV, or by 0.3 for an early metal's d and 0.7 for a metal's p."}, "notes": ["Our DFT code projects the states on free atoms' orbitals, made orthogonal by Löwdin's method, and our own script averages over energy, so counts and shares are approximate.", "A shell's centre is the mean energy of the middle 80% of its filled states, over all its element's atoms, and its marks are the means around their 10% and 90% points. Its count includes its share of the bonds, so a formally empty shell has one too.", "Energies are from the Fermi level, and states are counted down to −12 eV, or −17 for Ti 3d and Se 4p. A shell may have gaps between its marks, so its centre is a mean and needn't be a level. Weight in a distant band can pull a mark far out, and the centre too.", "Densities of states are of both spins, and are converged to about 5%, except beside narrow peaks and in dips. Those at the Fermi level are averaged over about 0.1 eV, so beside a steep edge they take in its tail.", "The rest of the states lies in shells that aren't named, such as most elements' outer s, or in no orbital, as between the atoms. Most metals' empty p shells aren't projected on, so their neighbours' counts and shares take in part of that weight.", "These states are calculated without spin–orbit coupling, which would split Pt 5d and Se 4p."], "structure": {"cell": {"a": 6.977, "c": 3.479}, "sites": [["Ti", "3f", 0.4161, 0, 0], ["Ti", "3g", 0.7384, 0, 0.5], ["Pt", "1a", 0, 0, 0], ["Se", "2d", "1/3", "2/3", 0.5]], "relaxed_in": "r²SCAN", "starting_structure": "a calculated one from the Alexandria database"}, "values": {"filled_shells": {"Ti 3d": {"electrons_per_atom": 3.0, "centre_eV": -1.77, "lower_mark_eV": -5.6, "upper_mark_eV": -0.4}, "Pt 5d": {"electrons_per_atom": 8.7, "centre_eV": -4.77, "lower_mark_eV": -5.4, "upper_mark_eV": -3.7}, "Se 4p": {"electrons_per_atom": 4.5, "centre_eV": -5.91, "lower_mark_eV": -7.1, "upper_mark_eV": -4.0}}, "states_at_the_fermi_level_per_eV_per_atom": 0.47, "mean_states_per_eV_per_atom_in_ranges_from_the_fermi_level": {"−1.5 to 0 eV": 0.95, "−0.3 to 0 eV": 0.58, "0 to 0.3 eV": 0.45, "0 to 1.5 eV": 1.01}, "shares_at_the_fermi_level_percent": {"Ti 3d": 87, "Pt 5d": 4, "Se 4p": 2, "the rest": 8}, "states_at_the_fermi_level_per_eV_per_atom_of_its_element": {"Ti 3d": 0.61, "Pt 5d": 0.16, "Se 4p": 0.04}}, "ground_state": {"method": "r²SCAN", "program": "our DFT code", "energy_above_hull_meV_per_atom": 82, "magnetic_order": "none"}, "notes_on_the_results": {"notes": ["Within 1.5 eV of the Fermi level the density of states, per eV and atom and averaged over about 0.1 eV, is highest (1.54) at −1.20 eV. It stays above half of that from −1.38 to −0.38 eV. Within 1.5 eV of the Fermi level it is lowest (0.43) at +0.10 eV."]}, "run_times": {"this_property": ["Our DFT code, r²SCAN single point with density of states (9 atoms, 360 k-points, 2,299-point k-mesh for the density of states): 15 s on 16 vCPUs (AMD EPYC)."]}}